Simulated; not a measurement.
{"capacitor": "A film of wurtzite Al₀.₈₆Sc₀.₁₄N (0001), 8 cation planes thick, at the polar bulk's lattice, between Nb-ended NbN(111) electrodes", "model": "It's a periodic stack at 0 K, which starts as one domain with abrupt, coherent interfaces, though the search may move their outermost anions. One slab of the electrode joins the film's top to the next image's bottom, which shorts the capacitor. The cell's area is 60.9 Å², each plane has 7 of the film's cations, and the electrodes are strained onto it. The alloy is one ordered arrangement, with the same composition in every layer, and its rarer cations in zigzag chains of neighbours across the film, so its gap can differ from a random alloy's. Unless a change is named, the film starts stoichiometric, in whole bilayers. Polarisation is counted from the flat, layered form's, so it points to the metal-polar face.", "method": "Plane-wave PAW DFT in VASP 6.6.1 at 520 eV, with 4 irreducible k-points, Gaussian smearing of 0.15 eV and no spin. For each face the learned potential PET-MAD proposed structures, from a basin-hopping search of the registry and the outermost atoms' places, at one orientation of the electrode. Where it found several low ones, they were ranked by three DFT steps each, in a film of 6 cation planes whose middle was held as in the bulk. The whole stack's atoms and its third cell vector were then relaxed in r²SCAN+rVV10, with PET-MAD proposing the steps. Every other method is a single point on that structure. A barrier is the distance from the Fermi level to the film's band edge, extrapolated to its outermost cations along the straight line of the electrostatic potential at its middle's atoms, whose slope is the field. In a polar (001) fluorite that line is fitted with a tail from each face, which falls to 31% a plane, so its field is the one that the middle would have without the faces' distortions. r²SCAN+rVV10's edges are those of a crystal that repeats the film's middle, on a Γ-centred mesh and without spin–orbit coupling. Each other method's edges are those, moved by its difference from r²SCAN+rVV10 in the bulk. r²SCAN+rVV10, PBEsol, LDA and RPBE, whose gaps are too small, are each self-consistent in the whole stack, as is TASK, whose gap is wider. The values with HSE06's edges keep r²SCAN+rVV10's potential and Fermi level in the stack. The polarisation is the Berry phase of the crystal that repeats the middle, and the displacement field adds the electrons' response to the film's field, by PBEsol's optical permittivity. A layer's offset is null where it lacks a fifth or more of the bulk's anions. A contact is a pair within 1.2 times the sum of its covalent radii, and isn't a bond where anions lie between two metals.", "known_errors": "These ideal interfaces miss our marks against measured ones, which are rough, oxidised and full of defects. Our 52 barriers with HSE06's edges are a mean of 0.6 eV (28%) off, counting three that we couldn't calculate as wholly wrong, and their changes between electrodes 0.47 eV (94%), with 71% of signs right. In GaN the Fermi level always came out too near the valence band, by up to 1.2 eV. In our own tests, HSE06 in the whole stack differed from its edges alone by a mean of 0.15 eV, and by up to 0.7 (25%). An electrode twice as thick moved two stacks' barriers by up to 0.07 eV (3%), and Quantum ESPRESSO matched VASP's PBEsol barriers to a mean of 0.01 eV (under 1%). The barriers' changes on switching also miss our mark. Eight are a mean of 0.7 eV (130%) from measured ones, which is worse than guessing no change. SrRuO₃'s screening length on BaTiO₃ is 2.1 and 3.4 times two measured ones. An electrode twice as thick moved two stacks' changes by 0.05 eV (14 and 10%). Faces of nearly the same energy can have very different barriers, and the search can miss a lower one. Between HfO₂, Hf₀.₅Zr₀.₅O₂ and ZrO₂ on one electrode, beyond the usual shift between those films, 30% of the barriers differed by over 0.25 eV (14% of their mean), and the worst by 2.5 eV, which can reverse the change on switching. So such a difference may come from the face that was found, and not from the film or electrode.", "numerical_checks": "The relaxation took 6 DFT points, and left a largest force of 0.028 eV/Å. A single point with spin ended with moments of up to 0.29 µB, on Nb, and an energy 0.023 eV a cell lower. A finer k-mesh moves PBEsol's barriers by up to 0.012 eV (0.3% of its gap), and the voltage across the film from 0.903 to 0.903 V (by 0%). Spin moves r²SCAN+rVV10's barriers by up to 0.025 eV (0.6% of its gap), and the voltage across the film from 1.038 to 1.016 V (by 2%).", "the_film's_bulk": {"lattice": "stress-free", "atoms_in_its_cell": 28, "that_cell's_r²SCAN+rVV10_edges_A": [8.374, 8.395, 4.972], "angles_deg": [90.0, 90.0, 120.0], "gaps_eV": {"r²SCAN+rVV10": 3.91, "PBEsol": 3.4, "LDA": 3.35, "RPBE": 3.53, "TASK": 4.55, "HSE06": 4.85}, "the_polar_phase's_r²SCAN+rVV10_polarisation_across_the_film_uC_per_cm2": 123.4, "its_PBEsol_optical_permittivity": 5.12}, "the_electrodes": {"crystal": "rock-salt NbN", "face": "Nb-ended NbN(111)", "r²SCAN+rVV10_bulk_a_b_c_A": [4.403, 4.403, 4.403], "principal_strains_to_fit_the_film_percent": [1.9, 1.6], "atomic_planes": 7, "atoms_in_its_first_plane": {"Nb": 7}}, "on_switching": {"about": "The downward state is the upward one inverted. Each polarity has its own lowest interfaces, so these include any change in their bonding or registry, which a real electrode may not follow. The effective screening length is ε₀ times the barrier's change over the displacement field's, and is negative where that bonding outweighs the imperfect screening.", "either_electrode": {"electron_barrier_with_the_polarisation_pointing_away_less_towards_it_eV": {"r²SCAN+rVV10": -1.04, "PBEsol": -0.9, "LDA": -0.89, "RPBE": -0.94, "TASK": -1.15, "the_methods_agree_in_sign": "yes", "PBEsol_on_a_finer_k-mesh": -0.9, "r²SCAN+rVV10_with_spin": -1.02}, "r²SCAN+rVV10_effective_screening_length_A": -0.035}}, "polarised_upwards": {"outcome": "It stays polar, with 103% of the bulk's polarisation across its middle.", "between_the_outermost_cation_planes_A": 17.54, "barriers_at_the_bottom_and_top_eV": {"HSE06's edges on r²SCAN+rVV10's line-up": {"for_electrons": [1.4, 2.43], "for_holes": [3.5, 2.46]}, "r²SCAN+rVV10": {"for_electrons": [1.07, 2.11], "for_holes": [2.89, 1.85]}, "PBEsol": {"for_electrons": [0.9, 1.8], "for_holes": [2.56, 1.65]}, "LDA": {"for_electrons": [0.85, 1.74], "for_holes": [2.55, 1.66]}, "RPBE": {"for_electrons": [0.97, 1.91], "for_holes": [2.62, 1.68]}, "TASK": {"for_electrons": [1.32, 2.47], "for_holes": [3.29, 2.14]}, "PBEsol_on_a_finer_k-mesh": {"for_electrons": [0.91, 1.81], "for_holes": [2.54, 1.64]}, "r²SCAN+rVV10_with_spin": {"for_electrons": [1.07, 2.08], "for_holes": [2.89, 1.88]}}, "upward_field_in_the_film_MV_per_cm": {"r²SCAN+rVV10": 5.9, "PBEsol": 5.1, "LDA": 5.0, "RPBE": 5.4, "TASK": 6.6}, "r²SCAN+rVV10_in_the_middle": {"upward_polarisation_of_its_structure_at_no_field_uC_per_cm2": 127.4, "upward_displacement_field_uC_per_cm2": 130.1, "strain_across_the_film_percent": 0.4}, "r²SCAN+rVV10_cation_planes_from_the_bottom": {"height_A": [0.0, 2.49, 4.99, 7.49, 9.98, 12.48, 14.99, 17.54], "cations'_offset_above_their_layer's_anions_A": [0.6, 0.57, 0.58, 0.58, 0.58, 0.58, 0.59, 0.61], "that_offset_in_the_bulk_A": [0.56, 0.56, 0.56, 0.56, 0.56, 0.56, 0.56, 0.56], "states_at_the_Fermi_level_per_eV_and_cation": [0.018, 0.0013, 0.00014, 2.5e-05, 5.6e-05, 0.0006, 0.0053, 0.024], "cations'_mean_Bader_charge_e": [2.29, 2.32, 2.32, 2.32, 2.32, 2.32, 2.32, 1.85]}, "r²SCAN+rVV10_interfaces": {"bottom": {"outermost_cations_to_the_electrode's_first_plane_A": 2.57, "that_plane's_buckling_A": 0.34, "outermost_non-metals'_heights_beyond_those_cations_A": {"N": [0.33, 0.47, 0.55, 0.66, 0.69, 0.75, 0.77]}, "contacts_from_the_film_to_the_electrode": [{"pair": "N–Nb", "per_nm2": 18.1, "shortest_and_mean_A": [2.1, 2.35]}, {"pair": "Al–Nb", "per_nm2": 19.7, "shortest_and_mean_A": [2.7, 3.04]}, {"pair": "Sc–Nb", "per_nm2": 6.6, "shortest_and_mean_A": [2.75, 3.33]}], "Bader_charge_of_the_electrode's_nearer_half_e_per_nm2": 5.06, "outermost_non-metals'_mean_Bader_charges_e": {"N": -2.19}, "search": "Of 192 structures relaxed on PET-MAD, no other was distinct and low enough to try in DFT."}, "top": {"outermost_cations_to_the_electrode's_first_plane_A": 2.61, "that_plane's_buckling_A": 0.62, "outermost_non-metals'_heights_beyond_those_cations_A": {"N": [-0.74, -0.71, -0.7, -0.68, -0.66, -0.63, -0.15]}, "contacts_from_the_film_to_the_electrode": [{"pair": "N–Nb", "per_nm2": 1.6, "shortest_and_mean_A": [2.4, 2.4]}, {"pair": "Al–Nb", "per_nm2": 18.1, "shortest_and_mean_A": [2.78, 2.99]}, {"pair": "Sc–Nb", "per_nm2": 4.9, "shortest_and_mean_A": [2.86, 3.34]}], "Bader_charge_of_the_electrode's_nearer_half_e_per_nm2": -0.7, "outermost_non-metals'_mean_Bader_charges_e": {"N": -2.34}, "search": "PET-MAD relaxed 192 structures, and DFT tried 4. In J/m² over the chosen one they had 0.00, 0.02, 0.11, 0.23 in r²SCAN+rVV10, roughly, and 0.00, 0.00, 0.16, 0.20 on PET-MAD."}}, "r²SCAN+rVV10_structure": {"formula": "N77Sc8Al48Nb28", "cell_A": [[8.374, 0.0, 0.0], [-4.201, 7.268, 0.0], [0.425, 3.494, 30.005]], "only_these_atoms_are_printed": "those from 0.7 Å inside the outermost cations' planes to 3.7 Å outside", "atoms_x_y_z_A": "N -0.38 4.26 -3.69; N 4.22 0.32 -3.47; N 2.00 2.21 -3.41; Nb 3.76 6.45 -2.75; Nb 0.61 5.82 -2.63; Nb -2.17 4.64 -2.63; Nb 0.01 2.33 -2.60; Nb 5.65 1.67 -2.56; Nb 2.25 0.32 -2.43; Nb 3.32 3.73 -2.41; N 7.02 1.58 -0.77; N 3.50 5.29 -0.75; N 4.19 2.41 -0.69; N 1.15 3.44 -0.66; N 0.69 6.53 -0.55; N -1.82 4.54 -0.47; N 2.05 0.40 -0.33; Sc 8.36 0.02 -0.16; Al -0.65 3.18 0.01; Al 4.82 4.11 0.01; Al -1.09 6.17 0.03; Al 1.78 5.12 0.03; Al 2.43 2.17 0.04; Al 5.33 1.03 0.04; N -1.02 6.12 16.86; N 5.37 1.09 16.88; N -0.52 3.07 16.91; N 3.98 7.18 17.39; Al 0.72 6.58 17.47; Al 4.21 2.52 17.50; Al -1.68 4.48 17.51; Al 1.28 3.51 17.51; Al 3.56 5.30 17.57; Sc 1.92 0.34 17.59; Al 7.09 1.48 17.63; Nb 3.67 7.01 19.76; Nb 2.96 3.91 20.11; Nb 5.30 1.70 20.13; Nb -0.06 2.88 20.15; Nb 0.53 5.95 20.26; Nb -2.51 4.88 20.28; Nb 2.31 0.81 20.39; N 1.90 7.26 21.10; N 6.48 3.02 21.21; N 0.38 1.10 21.23"}}, "run_times": ["r²SCAN+rVV10 relaxation of the film's bulk crystal in VASP (28 atoms): 7,406 s on 32 vCPUs (AMD EPYC).", "r²SCAN+rVV10, PBEsol, LDA, RPBE, TASK band edges of the film's bulk crystal in VASP (28 atoms): 233 s on 32 vCPUs (AMD EPYC).", "HSE06 band edges of the film's bulk crystal in VASP (28 atoms): 884 s on 32 vCPUs (AMD EPYC).", "r²SCAN+rVV10 Berry phases and PBEsol optical permittivity of the film's bulk crystal in VASP (28 atoms): 1,209 s on 32 vCPUs (AMD EPYC).", "r²SCAN+rVV10 relaxation of an electrode's bulk crystal in VASP (8 atoms): 891 s on 16 vCPUs (AMD EPYC).", "search for an interface's structure with the learned potential PET-MAD, 2 runs (105 atoms): 500 to 510 s each on 32 vCPUs (AMD EPYC, Intel Xeon).", "first relaxation of a capacitor with the learned potential PET-MAD, 5 runs (133 to 161 atoms): 14 to 24 s each on 8 vCPUs (AMD EPYC).", "r²SCAN+rVV10 relaxation of a capacitor in VASP, with steps from PET-MAD, 5 runs (133 to 161 atoms): 1,995 to 4,834 s each on 32 vCPUs (AMD EPYC).", "r²SCAN+rVV10 single point of a capacitor in VASP, with Bader charges by critic2 (161 atoms): 1,247 s on 32 vCPUs (Intel Xeon).", "PBEsol, LDA, RPBE single points of a capacitor in VASP (161 atoms): 1,464 s on 32 vCPUs (AMD EPYC).", "PBEsol single point of a capacitor in VASP (161 atoms): 909 s on 32 vCPUs (Intel Xeon).", "r²SCAN+rVV10 single point of a capacitor with spin in VASP (161 atoms): 2,798 s on 32 vCPUs (AMD EPYC).", "TASK single point of a capacitor in VASP (161 atoms): 1,272 s on 32 vCPUs (AMD EPYC).", "r²SCAN+rVV10 band edges and Berry phase of a crystal that repeats the film's middle in VASP (28 atoms): 127 s on 32 vCPUs (AMD EPYC)."]}